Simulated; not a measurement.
{"film": "amorphous In–Ga–Zn oxide (In:Ga:Zn = 1:1:2)", "defect": "an oxygen vacancy", "method": "Plane-wave PAW DFT in VASP 6.6.1, with the potentials In_d, Ga_d_GW, Zn, O and H, at 450 eV, in a periodic amorphous cell of about 72 metal atoms, made self-consistent at the one k-point (¼, ¼, ¼). Each run begins with a rough one in PBEsol, which in a charged cell gives a BRMIX warning, as it starts from neutral atoms. Every run is a single point at a structure that r²SCAN relaxed in our DFT code, in a cell that a learned potential had quenched. A defect's structure is a minimum from a search about one site. It needn't be the lowest there, nor its charge the stable one. The cell has one defect for about 100 O, and a uniform background cancels any charge. Its O are matched to the perfect film's by the least movement, which also names any vacant site, and a distance from the defect is from the nearest of that site and its H. r²SCAN and LAK are meta-GGAs, and HSE06 is a screened hybrid. A shift is a core electron's binding energy, as XPS sees it, less its element's mean in the perfect cell. An initial-state shift has no hole, and is that of the depth of r²SCAN's 1s level, for the metals too. A shift with the hole comes from the cost in total energy of taking an electron from one atom's O 1s, In 3d, Ga 2p or Zn 2p shell and out of the cell, while the valence electrons relax, without spin, and the atoms and the other core electrons are held. That cost less the 1s level's depth is set against its mean over eight O, or two atoms of that metal, drawn at random from the perfect cell, and the difference is added to the initial-state shift. A defect's cell is aligned with the perfect one on the levels of the half of the atoms that lie furthest from the defect. The atoms described are any hydroxyl's O, the nearest metal to any H on metal and, where electrons are trapped, the nearby metal or pair of metals whose spheres gain most s electrons in r²SCAN. Beside an H, those must also match the metals that hold the electrons in our DFT code. If that leaves no O or no metal, the most changed one is added, which is that within 4 Å whose 1s level the defect moves most, up or down. In, Ga and Zn count as bonded to O within 2.65, 2.35 and 2.5 Å, and to H within 2.45, 2.2 and 2.25, and H to O within 1.3.", "film's_making": "The film is modelled by 8 cubic, periodic and stoichiometric cells of 162 atoms, with no surface and no hydrogen of their own. A learned potential cooled each from a melt, at 30 K/ps from 1,900 to 700 K, at no pressure. Most compositions were cooled more slowly, but those like this one then tend to crystallise. r²SCAN relaxed the cells to zero pressure, though a cube keeps a shear stress of about 1 GPa, and aged them: it put a vacancy (neutral, and +2) or a proton at each O, or a hydride beside each metal atom, relaxed, undid that and relaxed again, and kept any form that was over 0.04 eV lower with no O–O or metal–metal bond. A wider search can still find lower ones. A sputtered or ALD film isn't made so, and its structure may differ.", "known_errors": "An initial-state shift can have the wrong sign beside a defect: in our first 450 or so defects, r²SCAN's hole added 0.4 to 1.0 eV at a hydroxyl, and took 0.3 to 1.0 eV from a metal with trapped electrons, 0.2 ± 0.1 from a hydride's metal and 0.1 ± 0.2 from an O beside a vacancy. Beside a charged defect that was alone, with no free carriers, the shifts would be roughly 0.2 eV higher for each positive charge and lower for each negative one, which can be 100% of them, and that isn't added. The few drawn atoms leave the zero of the shifts with a hole unsure by about 0.04 eV, or 8% of a shift of 0.5 eV. In five defects' cells, a cutoff of 600 eV or four k-points moved r²SCAN's shifts by at most 0.01 eV, or 2% of their mean size. Between gases, such shifts were within about 5% of those of PySCF with all electrons, though each metal had only two or three gases. No larger cell was tried, and no second code has repeated a film.", "lab_check": "Against hydroxyls' measured O 1s shifts in eight crystalline hydroxides and oxyhydroxides, r²SCAN's were 14% (0.16 eV) off on average, mostly too small, which passes our bar of 25%. LAK's and HSE06's were 12% off. In amorphous InGaZnO₄, ZnGa₂O₄ and ZnAl₂O₄, seven separations of O 1s from a metal's line, less the same in that metal's own oxide, were 92% (0.23 eV) off in r²SCAN, which misses that bar, though the sources themselves scatter by 0.1 to 0.3 eV. The shifts of metal–metal bonds in GaSe and InSe had the right sign and were 33% too small, but are too few for a test. No shift at a vacancy or a hydride was checked.", "series": "XPS shifts: oxygen vacancies in amorphous In–Ga–Zn oxide (In:Ga:Zn = 1:1:2)", "cell": {"name": "cell 7, site 89", "atoms_with_no_defect": "In18 Ga18 Zn36 O90", "side_Å": 12.91, "film's_density_g/cm³": 5.67}, "charge": "+2", "metals_about_the_vacant_site_in_the_perfect_film": "In2Ga", "atoms_within_4_Å_of_the_defect_or_described_below,_by_their_numbers_in_this_cell,_xyz_in_Å": "the vacant site: 0.00 0.00 0.00; O 75: 1.52 1.26 -1.04; In 6: 0.47 -0.04 -2.23; In 17: 1.10 1.80 0.98; O 83: -2.63 0.87 -0.28; O 117: -1.50 -0.88 -2.40; O 76: -0.71 2.81 0.78; O 135: 0.64 0.83 2.86; O 99: 1.25 -2.04 -2.13; Ga 23: -0.35 -0.68 3.11; O 149: 0.08 -2.30 2.34; O 151: -2.56 -1.96 0.68; O 132: -2.05 -0.02 2.62; Ga 27: -3.14 -0.20 1.11; Ga 19: -2.01 2.62 -0.50; O 91: 3.07 1.01 1.19; Zn 51: -2.64 -2.00 -1.25; O 80: -1.56 2.38 -2.29; Zn 62: -2.69 0.77 -2.35; Ga 30: -1.33 -3.12 1.46", "about_this_form": ["A wider search in r²SCAN has since found a lower form at this site and charge.", "The film doesn't go back once this defect is undone, so its changes include a lasting rearrangement."], "atoms": [{"line": "O 1s of atom 132", "is": "the most changed O within 4 Å", "neighbours_(and_how_many_O_each_metal_has)": "Zn at 1.86 Å (3 O), Ga at 1.87 Å (4 O), Ga at 1.89 Å (4 O)", "from_the_defect_Å": 3.33, "in_the_perfect_film": "Ga at 1.84 Å (4 O), Ga at 1.85 Å (4 O), Zn at 2.01 Å (4 O)", "moved_from_there_Å": 0.16, "initial-state_shift_in_r²SCAN_eV": 0.74, "of_which_the_change_from_the_perfect_film_eV": 0.85, "shift_with_the_hole_eV": {"r²SCAN": 0.97, "LAK": 1.0, "HSE06": 1.03}}, {"line": "Zn 2p of atom 62", "is": "the most changed metal within 4 Å", "neighbours": "O at 1.89, 1.98, 2.04 and 2.07 Å; nearest metal Ga at 2.70 Å", "from_the_defect_Å": 3.66, "in_the_perfect_film": "O at 1.87, 1.88 and 1.99 Å; nearest metal Ga at 2.96 Å", "moved_from_there_Å": 0.44, "initial-state_shift_in_r²SCAN_eV": -0.11, "of_which_the_change_from_the_perfect_film_eV": -0.72, "shift_with_the_hole_eV": {"r²SCAN": -0.14, "LAK": -0.14, "HSE06": -0.13}}], "other_atoms_within_4_Å": {"columns": "the atom (and its neighbours), its distance from the defect in Å, its initial-state shift in r²SCAN, and the change in that from the perfect film, in eV", "rows": ["O 75 (In2Zn, was In2Zn2) 2.23 -0.05 0.13", "In 6 (4 O, was 5 O) 2.28 0.27 0.18", "In 17 (5 O, was 6 O) 2.33 0.34 0.32", "O 83 (Ga2Zn) 2.79 -0.07 -0.15", "O 117 (InZn3) 2.96 0.25 0.05", "O 76 (InGaZn) 3.00 0.41 0.32", "O 135 (InGaZn) 3.04 0.33 0.55", "O 99 (In3) 3.20 -0.03 0.09", "Ga 23 (4 O) 3.21 0.29 0.30", "O 149 (InGa2Zn) 3.28 0.34 0.14", "O 151 (Ga2Zn) 3.30 0.76 0.20", "Ga 27 (4 O) 3.34 0.49 0.47", "Ga 19 (4 O) 3.34 -0.03 0.04", "O 91 (In2Zn2) 3.44 -0.07 0.11", "Zn 51 (4 O) 3.53 0.74 0.05", "O 80 (InGaZn) 3.65 -0.17 -0.28", "Ga 30 (4 O) 3.70 0.44 0.08"]}, "initial-state_shifts_in_r²SCAN_of_the_cell's_89_O": {"mean_change_from_the_perfect_film_of_the_11_within_4_Å_eV": 0.18, "greatest_eV": {"here": 0.94, "at_the_same_sites_in_the_perfect_film": 0.88}, "number_over_+0.8_eV": {"here": 2, "at_the_same_sites_in_the_perfect_film": 2}}, "rough_addition_to_the_shifts_beside_the_defect_if_it_were_alone,_with_no_background_or_free_carriers,_as_a_point_charge_in_the_film's_calculated_static_permittivity_eV": 0.45, "mean_seconds_for_one_hole_on_16_vCPUs,_with_the_last_two_starting_from_r²SCAN's_orbitals": {"the start in PBEsol": 324, "r²SCAN": 576, "LAK": 538, "HSE06": 3160}, "run_times": ["r²SCAN ground state, with core levels and field gradients, in VASP, 2 runs (161 to 162 atoms): 623 to 710 s each on 16 vCPUs (AMD EPYC).", "single points with a core hole in r²SCAN, then LAK, then HSE06, in VASP, 2 runs (161 atoms): 4,537 to 4,664 s each on 16 vCPUs (AMD EPYC).", "LAK ground state, with core levels and field gradients, in VASP (161 atoms): 1,087 s on 16 vCPUs (AMD EPYC).", "HSE06 ground state, with core levels and field gradients, in VASP (161 atoms): 3,450 s on 16 vCPUs (AMD EPYC)."]}